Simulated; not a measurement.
{"material": "Cmc2₁ MoP₂(010) on C2/m Nb₂Se(100)", "family": "joints between two conductors", "design": {"substrate": "Nb2Se", "film": "MoP2", "fit": 1}, "method": "One abrupt interface between two stoichiometric slabs in vacuum, at 0 K, with the film strained to the substrate. Indices are on the axes of each space group's standard setting. Each crystal was relaxed beforehand in r²SCAN+rVV10 in VASP. The learned potential PET-MAD ranked its faces and endings, and with D3 chose the arrangement, and but for magnetic metals and some other magnets set the film's thinning and inner displacements and each slab's far face, which DFT holds as they are. r²SCAN+rVV10 in our DFT code (PAW, 480 eV, dipole correction) relaxed up to 6 Å on each side of the interface, and the same atoms of each slab alone, for up to three pairs of endings. The values are those of the pair with the highest work of separation less the cost of its two cuts, which is the potential's less what the bare slabs gain in DFT.", "check_against_measurements": {"summary": "The works were compared with published values for 30 pairs. The 6 pairs of solid elements, whose values rest on estimated surface energies, were 0.27 J/m² off (root mean square), but the 24 of a metal on a carbide, nitride or boride, mostly measured as liquid drops and then raised by 28% (the median by which the solid metals' calculated surface energies exceed their liquids' measured surface tensions), were 1.3 J/m² too high on average, and their differences hardly beat predicting none (1.15 against 1.26 J/m²). The work functions of 41 faces, nearly all of elements, were 0.31 eV off, and 0.11 eV too low on average. Works between other compounds, and the distance, are unchecked. About a fifth of the library was added after this comparison: most of its magnets, ordered alloys and semimetals, every crystal of over 24 atoms, and those with Pr, Nd or a noble gas.", "properties": {"work of separation": {"bar": "missed, with an error in a change of 1.18 J/m², against a bar of 0.45 and 1.44 for predicting no change", "least_change_taken_as_resolved": "1.45 J/m²"}, "contact potential": {"bar": "missed, with an error in a change of 0.41 eV, against a bar of 0.30 and 0.82 for predicting no change", "least_change_taken_as_resolved": "0.45 eV"}}}, "warnings": ["Nothing tests how far the two crystals would react in time, or whether this interface could be grown. Other faces, endings or oxygen contents can give very different values."], "substrate": {"formula": "Nb2Se", "space_group": "C2/m", "lattice_lengths_A": [13.995, 3.426, 9.312], "face": "(100)", "cells_in_the_ending": 1, "outer_planes_before_relaxing": "Nb₂Se, Se at 0.9 Å, Nb at 2.0 Å, Nb₂ at 2.4 Å", "on_the_relaxed_bare_face": "each element's outermost atom lies at a depth of 0.0 Å for Se and 0.2 Å for Nb", "bare_work_function_eV": 4.02}, "film": {"formula": "MoP2", "space_group": "Cmc2_1", "lattice_lengths_A": [3.156, 11.183, 4.99], "face": "(010)", "cells_in_the_ending": 1, "outer_planes_before_relaxing": "P, MoP at 1.3 Å", "on_the_relaxed_bare_face": "each element's outermost atom lies at a depth of 0.0 Å for P and 1.2 Å for Mo", "note": "The lattice lengths are the unstrained crystal's, and the bare levels the strained film's.", "bare_work_function_eV": 4.91}, "fit": "6 cells of MoP₂(010) on 3 of Nb₂Se(100), with [100] along [001], in 95.7 Å² and 180 atoms; the film is strained by +3.0% and −1.6% in the plane and −0.1% along its normal", "values": {"work_of_separation_J_per_m2": 1.38, "shortest_distance_across_A": 2.41, "contact_potential_eV": 0.9}, "standard_errors": {}, "definitions": {"work_of_separation_J_per_m2": "The energy to part the interface into two relaxed slabs, with the film still strained.", "shortest_distance_across_A": "The shortest distance between an atom of the substrate and one of the film.", "contact_potential_eV": "The film's work function less the substrate's, on the bare faces that join."}, "search": ["the learned potential PET-MAD, with D3's dispersion, relaxed 32 placings, and has a work of separation of 1.85 J/m² for this one", "Nb₂Se ends, before relaxing and in one cell of its face, in Nb₂Se, Se at 0.9 Å, Nb at 2.0 Å, Nb₂ at 2.4 Å", "MoP₂ ends, before relaxing and in one cell of its face, in P, MoP at 1.3 Å"], "other_endings": [], "bonding": "shortest distance across 2.41 Å (P–Nb, the film's atom first); contacts within 1.17 times their covalent radii and 0.7 Å of both atoms' shortest: P–Nb 9.4 per nm² at 2.41–3.00 Å, P–Se 1.0 per nm² at 2.45 Å, Mo–Nb 2.1 per nm² at 3.17–3.44 Å", "structure": {"cell_A": [[0.0, 9.312, 0.0], [-10.279, 0.0, 0.0], [0.0, 0.0, 43.2]], "symbols": "Se Nb Nb Se Nb Nb Nb Nb Se Nb Nb Se Se Nb Nb Se Nb Nb Nb Nb Se Nb Nb Se Se Nb Nb Se Nb Nb Nb Nb Se Nb Nb Se Se Nb Nb Se Nb Nb Nb Nb Se Nb Nb Se Se Nb Nb Se Nb Nb Nb Nb Se Nb Nb Se Se Nb Nb Se Nb Nb Nb Nb Se Nb Nb Se P Mo P P Mo P P Mo P P Mo P P Mo P P Mo P P Mo P P Mo P P Mo P P Mo P P Mo P P Mo P P Mo P P Mo P P Mo P P Mo P P Mo P P Mo P P Mo P P Mo P P Mo P P Mo P P Mo P P Mo P P Mo P P Mo P P Mo P P Mo P P Mo P P Mo P P Mo P P Mo P P Mo P P Mo P P Mo P P Mo P", "substrate_atoms": 72, "positions_from_the_learned_potential_A": [[-5.14, 2.31, 6.94], [-6.85, 4.33, 7.09], [-5.14, 6.53, 7.44], [-6.85, 8.54, 7.8], [-6.85, 1.6, 8.92], [-5.14, 3.94, 9.3], [-3.43, 6.26, 9.59], [-5.14, 8.63, 9.88], [-5.14, 1.71, 10.93], [-6.85, 3.66, 11.71], [-5.14, 5.97, 11.74], [-3.43, 7.96, 11.87], [-3.43, 1.97, 13.97], [-5.14, 3.96, 14.1], [-3.43, 6.27, 14.13], [-5.15, 8.21, 14.88], [-5.09, 1.33, 15.87], [-6.85, 3.68, 16.34], [-5.12, 5.95, 16.56], [-3.39, 8.27, 16.83], [-3.47, 1.36, 17.95], [-5.18, 3.33, 18.65], [-3.57, 5.55, 18.88], [-5.05, 7.78, 18.76], [-1.71, 2.31, 6.94], [-3.43, 4.33, 7.09], [-1.71, 6.53, 7.44], [-3.43, 8.54, 7.8], [-3.42, 1.6, 8.92], [-1.71, 3.94, 9.3], [-10.28, 6.26, 9.59], [-1.71, 8.63, 9.88], [-1.71, 1.71, 10.93], [-3.43, 3.66, 11.71], [-1.71, 5.97, 11.74], [-0.0, 7.96, 11.87], [-0.0, 1.97, 13.97], [-1.71, 3.96, 14.1], [-0.0, 6.27, 14.13], [-1.72, 8.21, 14.81], [-1.71, 1.33, 15.94], [-3.44, 3.64, 16.34], [-1.72, 5.87, 16.55], [-0.06, 8.27, 16.8], [-10.21, 1.31, 18.0], [-1.65, 3.11, 18.74], [-10.28, 5.54, 18.89], [-1.74, 7.57, 18.65], [-8.57, 2.31, 6.94], [-0.0, 4.33, 7.09], [-8.56, 6.53, 7.44], [-0.0, 8.54, 7.8], [-10.28, 1.6, 8.92], [-8.57, 3.94, 9.3], [-6.85, 6.26, 9.59], [-8.57, 8.63, 9.88], [-8.57, 1.71, 10.93], [-10.28, 3.66, 11.71], [-8.57, 5.97, 11.74], [-6.85, 7.96, 11.87], [-6.85, 1.97, 13.97], [-8.57, 3.96, 14.1], [-6.85, 6.27, 14.13], [-8.57, 8.21, 14.87], [-8.6, 1.32, 15.9], [-10.26, 3.61, 16.35], [-8.61, 5.93, 16.57], [-6.87, 8.23, 16.87], [-6.8, 1.34, 17.79], [-8.46, 3.21, 18.72], [-6.8, 5.88, 18.92], [-8.71, 7.68, 18.72], [-4.45, 4.56, 36.26], [-3.01, 6.11, 34.95], [-6.18, 4.56, 34.9], [-3.61, 4.56, 33.21], [-5.57, 6.11, 32.98], [-7.11, 4.56, 31.8], [-4.57, 6.11, 30.68], [-3.0, 4.54, 29.5], [-6.19, 6.09, 29.23], [-3.62, 2.98, 27.67], [-5.58, 4.54, 27.4], [-7.14, 6.12, 26.23], [-4.53, 4.55, 25.11], [-3.01, 6.1, 23.91], [-6.18, 4.53, 23.71], [-3.63, 4.54, 22.01], [-5.52, 2.97, 21.97], [-7.06, 4.25, 20.68], [-9.59, 4.56, 36.26], [-8.15, 6.11, 34.95], [-1.04, 4.56, 34.9], [-8.75, 4.56, 33.21], [-0.43, 6.11, 32.98], [-1.97, 4.56, 31.8], [-9.71, 6.11, 30.68], [-8.14, 4.54, 29.5], [-1.05, 6.09, 29.23], [-8.76, 2.98, 27.67], [-0.44, 4.54, 27.4], [-2.0, 6.12, 26.23], [-9.69, 4.54, 25.12], [-8.14, 6.08, 23.94], [-1.05, 4.53, 23.7], [-8.76, 4.53, 22.06], [-0.42, 3.04, 21.89], [-1.84, 4.69, 20.64], [-4.45, 1.46, 36.26], [-3.01, 3.0, 34.95], [-6.18, 1.45, 34.9], [-3.61, 1.45, 33.21], [-5.57, 3.0, 32.98], [-7.11, 1.45, 31.8], [-4.57, 3.01, 30.68], [-3.0, 1.44, 29.5], [-6.19, 2.98, 29.23], [-3.62, 9.19, 27.67], [-5.58, 1.44, 27.4], [-7.14, 3.01, 26.23], [-4.54, 1.44, 25.1], [-2.99, 3.0, 23.9], [-6.18, 1.42, 23.69], [-3.61, 1.44, 21.98], [-5.62, 9.23, 21.88], [-7.16, 1.58, 20.69], [-9.59, 1.46, 36.26], [-8.15, 3.0, 34.95], [-1.04, 1.45, 34.9], [-8.75, 1.45, 33.21], [-0.43, 3.0, 32.98], [-1.97, 1.45, 31.8], [-9.71, 3.01, 30.68], [-8.14, 1.44, 29.5], [-1.05, 2.98, 29.23], [-8.76, 9.19, 27.67], [-0.44, 1.44, 27.4], [-2.0, 3.01, 26.23], [-9.69, 1.45, 25.12], [-8.15, 3.01, 23.95], [-1.05, 1.49, 23.69], [-8.79, 1.5, 22.11], [-0.4, 9.24, 22.01], [-1.82, 1.44, 20.69], [-4.45, 7.66, 36.26], [-3.01, 9.21, 34.95], [-6.18, 7.66, 34.9], [-3.61, 7.66, 33.21], [-5.57, 9.21, 32.98], [-7.11, 7.66, 31.8], [-4.57, 9.22, 30.68], [-3.0, 7.65, 29.5], [-6.19, 9.19, 29.23], [-3.62, 6.09, 27.67], [-5.58, 7.65, 27.4], [-7.14, 9.22, 26.23], [-4.56, 7.66, 25.1], [-3.01, 9.21, 23.91], [-6.19, 7.65, 23.66], [-3.78, 7.65, 22.09], [-5.57, 6.02, 21.93], [-7.04, 7.56, 20.85], [-9.59, 7.66, 36.26], [-8.15, 9.21, 34.95], [-1.04, 7.66, 34.9], [-8.75, 7.66, 33.21], [-0.43, 9.21, 32.98], [-1.97, 7.66, 31.8], [-9.71, 9.22, 30.68], [-8.14, 7.65, 29.5], [-1.05, 9.19, 29.23], [-8.76, 6.09, 27.67], [-0.44, 7.65, 27.4], [-2.0, 9.22, 26.23], [-9.67, 7.65, 25.13], [-8.13, 9.21, 23.94], [-1.06, 7.67, 23.74], [-8.8, 7.64, 22.11], [-0.39, 6.11, 22.0], [-1.88, 7.7, 21.04]], "relaxed_positions_A": [[-5.14, 2.31, 6.94], [-6.85, 4.33, 7.09], [-5.14, 6.53, 7.44], [-6.85, 8.54, 7.8], [-6.85, 1.6, 8.92], [-5.14, 3.94, 9.3], [-3.43, 6.26, 9.59], [-5.14, 8.63, 9.88], [-5.14, 1.71, 10.93], [-6.85, 3.66, 11.71], [-5.14, 5.97, 11.74], [-3.43, 7.96, 11.87], [-3.43, 1.97, 13.97], [-5.14, 3.96, 14.1], [-3.43, 6.27, 14.13], [-5.16, 8.21, 14.87], [-5.11, 1.34, 15.87], [-6.83, 3.69, 16.34], [-5.12, 5.95, 16.55], [-3.42, 8.28, 16.83], [-3.48, 1.37, 17.95], [-5.11, 3.35, 18.6], [-3.59, 5.65, 18.93], [-5.06, 7.84, 18.82], [-1.71, 2.31, 6.94], [-3.43, 4.33, 7.09], [-1.71, 6.53, 7.44], [-3.43, 8.54, 7.8], [-3.42, 1.6, 8.92], [-1.71, 3.94, 9.3], [-10.28, 6.26, 9.59], [-1.71, 8.63, 9.88], [-1.71, 1.71, 10.93], [-3.43, 3.66, 11.71], [-1.71, 5.97, 11.74], [0.0, 7.96, 11.87], [0.0, 1.97, 13.97], [-1.71, 3.96, 14.1], [0.0, 6.27, 14.13], [-1.72, 8.2, 14.82], [-1.69, 1.32, 15.96], [-3.43, 3.65, 16.35], [-1.71, 5.87, 16.52], [-0.02, 8.27, 16.8], [-10.21, 1.3, 18.01], [-1.65, 3.13, 18.7], [-10.33, 5.56, 18.92], [-1.73, 7.57, 18.64], [-8.57, 2.31, 6.94], [-0.0, 4.33, 7.09], [-8.56, 6.53, 7.44], [-0.0, 8.54, 7.8], [-10.28, 1.6, 8.92], [-8.57, 3.94, 9.3], [-6.85, 6.26, 9.59], [-8.57, 8.63, 9.88], [-8.57, 1.71, 10.93], [-10.28, 3.66, 11.71], [-8.57, 5.97, 11.74], [-6.85, 7.96, 11.87], [-6.85, 1.97, 13.97], [-8.57, 3.96, 14.1], [-6.85, 6.27, 14.13], [-8.56, 8.21, 14.85], [-8.56, 1.33, 15.92], [-10.26, 3.62, 16.36], [-8.59, 5.92, 16.53], [-6.87, 8.26, 16.87], [-6.77, 1.37, 17.86], [-8.49, 3.23, 18.64], [-6.78, 5.88, 18.93], [-8.7, 7.65, 18.72], [-4.48, 4.57, 36.3], [-3.04, 6.11, 34.98], [-6.21, 4.57, 34.93], [-3.64, 4.56, 33.25], [-5.6, 6.12, 33.02], [-7.14, 4.56, 31.84], [-4.6, 6.12, 30.71], [-3.04, 4.55, 29.54], [-6.22, 6.09, 29.27], [-3.66, 2.99, 27.71], [-5.61, 4.55, 27.44], [-7.17, 6.12, 26.26], [-4.57, 4.55, 25.14], [-3.04, 6.11, 23.94], [-6.21, 4.54, 23.73], [-3.65, 4.55, 22.05], [-5.56, 2.97, 21.99], [-7.1, 4.23, 20.67], [-9.62, 4.57, 36.3], [-8.18, 6.11, 34.98], [-1.07, 4.57, 34.93], [-8.78, 4.56, 33.25], [-0.46, 6.12, 33.02], [-2.0, 4.56, 31.84], [-9.74, 6.12, 30.71], [-8.18, 4.55, 29.54], [-1.09, 6.09, 29.27], [-8.8, 2.99, 27.71], [-0.47, 4.55, 27.44], [-2.03, 6.12, 26.26], [-9.72, 4.56, 25.15], [-8.16, 6.1, 23.96], [-1.07, 4.55, 23.72], [-8.77, 4.55, 22.09], [-0.47, 3.05, 21.9], [-1.9, 4.72, 20.65], [-4.48, 1.47, 36.3], [-3.04, 3.01, 34.98], [-6.21, 1.46, 34.93], [-3.64, 1.46, 33.25], [-5.6, 3.01, 33.02], [-7.14, 1.46, 31.84], [-4.6, 3.02, 30.71], [-3.04, 1.45, 29.54], [-6.22, 2.99, 29.27], [-3.66, 9.2, 27.71], [-5.61, 1.45, 27.44], [-7.17, 3.02, 26.26], [-4.58, 1.46, 25.13], [-3.01, 3.01, 23.92], [-6.22, 1.42, 23.72], [-3.63, 1.46, 22.03], [-5.66, 9.25, 21.89], [-7.25, 1.63, 20.72], [-9.62, 1.47, 36.3], [-8.18, 3.01, 34.98], [-1.07, 1.46, 34.93], [-8.78, 1.46, 33.25], [-0.46, 3.01, 33.02], [-2.0, 1.46, 31.84], [-9.74, 3.02, 30.71], [-8.18, 1.45, 29.54], [-1.09, 2.99, 29.27], [-8.8, 9.2, 27.71], [-0.47, 1.45, 27.44], [-2.03, 3.02, 26.26], [-9.73, 1.46, 25.15], [-8.17, 3.01, 23.96], [-1.07, 1.48, 23.72], [-8.83, 1.49, 22.16], [-0.45, 9.21, 22.02], [-1.87, 1.46, 20.71], [-4.48, 7.67, 36.3], [-3.04, 9.22, 34.98], [-6.21, 7.67, 34.93], [-3.64, 7.67, 33.25], [-5.6, 9.22, 33.02], [-7.14, 7.67, 31.84], [-4.6, 9.23, 30.71], [-3.04, 7.66, 29.54], [-6.22, 9.2, 29.27], [-3.66, 6.09, 27.71], [-5.61, 7.65, 27.44], [-7.17, 9.23, 26.26], [-4.59, 7.67, 25.14], [-3.05, 9.23, 23.94], [-6.21, 7.65, 23.68], [-3.82, 7.66, 22.19], [-5.6, 6.02, 21.92], [-7.08, 7.58, 20.88], [-9.62, 7.67, 36.3], [-8.18, 9.22, 34.98], [-1.07, 7.67, 34.93], [-8.78, 7.67, 33.25], [-0.46, 9.22, 33.02], [-2.0, 7.67, 31.84], [-9.74, 9.23, 30.71], [-8.18, 7.66, 29.54], [-1.09, 9.2, 29.27], [-8.8, 6.09, 27.71], [-0.47, 7.65, 27.44], [-2.03, 9.23, 26.26], [-9.71, 7.66, 25.17], [-8.17, 9.22, 23.96], [-1.09, 7.7, 23.78], [-8.81, 7.65, 22.15], [-0.41, 6.13, 22.02], [-1.97, 7.67, 21.08]], "largest_force_eV_per_A": 0.049}, "run_times": ["structure search with the learned potential PET-MAD and D3 (180 atoms): 239 s on 16 vCPUs (Intel Xeon).", "r²SCAN+rVV10 relaxation of a slab in our DFT code, 3 runs (72 to 180 atoms): 123 to 651 s each on 16 vCPUs (Intel Xeon).", "r²SCAN+rVV10 single point of a slab in our DFT code (180 atoms): 205 s on 60 vCPUs (AMD EPYC).", "r²SCAN+rVV10 single point of a slab in our DFT code, 2 runs (72 to 108 atoms): 83 to 87 s each on 16 vCPUs (Intel Xeon)."]}